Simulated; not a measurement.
{"formula": "LaMgCu2", "space_group": "Pmmn", "property": "relaxed structure and formation energy", "method": {"name": "r²SCAN", "program": "dft", "known_error": "On alloys and other crystals with few anions or none in our tests, it missed measured formation enthalpies by 0.05 eV per atom and volumes by 1.5% on average. Its competing phases and elements may have used any of our builds. Put on one zero, their energies agreed within 0.13 meV per atom in nine of ten, but about one magnetic run in fifty ended in another state."}, "notes": ["A learned potential took the relaxation's first steps, and DFT finished it. No distortion of lower symmetry was looked for, except any that an order of spins or orbitals brings, so the crystal may be unstable against one.", "The hull is built from a list of measured and predicted phases of these elements, in the same method. Most of those were relaxed by a learned potential and then loosely by DFT, which in a few left the potential's cell as it was.", "In our tests the cohesive energies of 22 transition metals missed by 0.4 eV per atom on average, and a compound carries its elements' errors in proportion.", "The states at the Fermi level are averaged over about 0.1 eV.", "The formation energy is relative to double hcp La, hcp Mg and fcc Cu."], "structure": {"origin_choice": 2, "cell": {"a": 4.636, "b": 6.828, "c": 5.257}, "sites": [["La", "2a", 0.25, 0.25, 0.1831], ["Mg", "2b", 0.25, 0.75, 0.3087], ["Cu", "4e", 0.25, 0.0455, 0.6604]], "relaxed_in": "r²SCAN", "before_relaxation": {"source": "a calculated one from the Alexandria database", "space_group": "Pmmn", "origin_choice": 2, "cell": {"a": 4.634, "b": 6.918, "c": 5.22}, "sites": [["La", "2a", 0.25, 0.25, 0.1906], ["Mg", "2b", 0.25, 0.75, 0.2964], ["Cu", "4e", 0.25, 0.038, 0.671]]}}, "values": {"formation_energy_eV_per_atom": -0.132, "energy_above_hull_meV_per_atom": 47, "cohesive_energy_eV_per_atom": 3.49, "band_gap_eV": 0.0, "states_at_fermi_level_per_eV_per_atom": 0.74, "unenhanced_sommerfeld_coefficient_mJ_per_K2_per_mol_of_atoms": 1.75, "density_g_per_cm3": 5.79, "volume_Å3_per_atom": 20.8, "magnetic_order": "none", "dimensions_of_bonding": 3, "is_polar": false, "nearest_neighbours_Å": {"Mg–Cu": 2.71, "La–Cu": 2.87}, "neighbours": {"La": "8 Cu (2 at 2.87, 2 at 3.08 and 4 at 3.18 Å) and 6 Mg (2 at 3.47, 2 at 3.48 and 2 at 3.54 Å)", "Mg": "6 Cu (4 at 2.71 and 2 at 2.74 Å) and 6 La (2 at 3.47, 2 at 3.48 and 2 at 3.54 Å)", "Cu": "3 Mg (2 at 2.71 and 1 at 2.74 Å), 3 Cu (1 at 2.79 and 2 at 2.93 Å) and 4 La (1 at 2.87, 1 at 3.08 and 2 at 3.18 Å)"}, "lowest_mixture_of_other_formulas": [{"formula": "LaMg2Cu", "space_group": "Cmcm", "share_of_atoms": 0.429, "formation_energy_eV_per_atom": -0.171, "structure_is_from": "OQMD"}, {"formula": "LaCu2", "space_group": "P6/mmm", "share_of_atoms": 0.321, "formation_energy_eV_per_atom": -0.195, "structure_is_from": "the Materials Project"}, {"formula": "LaMgCu5", "space_group": "Pnma", "share_of_atoms": 0.25, "formation_energy_eV_per_atom": -0.171, "structure_is_from": "Alexandria"}], "energy_above_that_mixture_meV_per_atom": 47}, "notes_on_the_results": {"notes": ["Another structure of this formula, one from the Materials Project in space group P6_3/mmc, lies 17 meV per atom below the crystal. That structure has a formation energy of −0.149 eV per atom and 20.9 Å³ per atom, and is listed with 8 atoms in its primitive cell. On its own mesh of k-points, that structure's gap is zero in r²SCAN. The Materials Project or the COD lists a sample in that space group.", "No lower state came from starting with parallel or opposed spins."]}, "run_times": {"relaxation_and_ground_state": ["The learned potential PET-MAD, first guess at the structure, which DFT may not use (8 atoms): 14 s on 4 vCPUs (AMD EPYC).", "r²SCAN single point, 8 runs (8 atoms): from 10 s (200 k-points, light settings) to 37 s (200 k-points, spin-polarised, light settings) on 4 vCPUs, summing to 3.3 min.", "r²SCAN single point, 4 runs (16 atoms, 96 k-points, spin-polarised, light settings): 9 to 18 s each on 16 vCPUs (AMD EPYC), summing to 53 s.", "r²SCAN relaxation (8 atoms, 240 k-points, 6 steps): 8 s on 16 vCPUs (AMD EPYC).", "r²SCAN single point with band energies (8 atoms, 280 k-points, bands at 250 k-points): 9 s on 16 vCPUs (AMD EPYC).", "Together these used 33 vCPU-minutes."]}}